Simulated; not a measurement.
{"formula": "AgCu2SbSe4", "space_group": "I-42m", "property": "surface energy and work function", "of": {"face": "(1 0 1)", "terminations": ["Ag, with Se at 0.59 Å beneath it as cut", "Se, with Cu at 0.70 Å beneath it as cut"]}, "method": {"name": "r²SCAN on a slab", "program": "dft", "known_error": "In our r²SCAN tests, work functions were 0.2 eV too low on average and up to 0.7 (37 faces of 16 crystals), and five elements' mean surface energies within 21% of measurement; compounds' are untested."}, "notes": ["The surface stress is rough: in our test on one face of a metal, it went from 0.8 to 1.9 N/m with the mesh and the thickness.", "The cut breaks 5.4 Ag–Se (2.64 Å) and 5.4 Cu–Se (2.41 Å) bonds per nm², for the two new faces together.", "The slab's two sides differ, so its energy and stress are their means, and any pair of numbers is in the order of the terminations.", "The slab is bare and stoichiometric. A learned potential (PET-OMat) chose its cut and starting positions, from which r²SCAN relaxed it, with its middle held. A reconstruction may have been missed, and no other thickness was tried.", "The values leave out spin–orbit coupling.", "The remaining notes are on the crystal's structure and ground state.", "r²SCAN puts Cu's and Ag's filled d levels too high, so such a compound's gap is typically 0.6 to 1.1 eV too narrow, and can close."], "caution": "Some of these results are doubtful; see the notes after them.", "values": {"mean_surface_energy_J_per_m2": 0.36, "work_function_eV": [4.39, 5.59], "mean_tensile_surface_stress_averaged_over_directions_N_per_m": -0.2, "outer_atoms_move_out_from_slab_middle_A": [{"Ag": -0.88}, {"Se": -0.2}]}, "structure": {"cell": {"a": 5.849, "c": 11.297}, "sites": [["Ag", "2a", 0, 0, 0], ["Cu", "4d", 0, 0.5, 0.25], ["Sb", "2b", 0, 0, 0.5], ["Se", "8i", 0.245, 0.245, 0.3594]], "relaxed_in": "r²SCAN", "starting_structure": "a calculated one from the Alexandria database", "slab": {"atoms": 24, "thickness_A": 15.6, "surface_cell": {"a": 5.85, "b": 7.0, "gamma": 114.7}}}, "ground_state": {"method": "r²SCAN", "program": "dft", "energy_above_hull_meV_per_atom": 15, "magnetic_order": "none"}, "notes_on_the_results": {"notes": ["Relaxing moves Ag atoms by up to 1.0 Å, so the values are of a face that has rearranged, and may no longer end as it was cut.", "The atoms of so soft a crystal can stay where the learned potential left them, with forces under the limit, so the outer atoms' moves are unsure.", "Another cut of this face gives 0.31 J/m²."]}, "run_times": {"this_property": ["The learned potential PET-OMat, first guess at the structure, which DFT may not use (8 atoms): 11 s on 4 vCPUs (AMD EPYC).", "The learned potential PET-OMat, screening and relaxations of candidate slabs, 3 runs (at most 112 atoms): from 44 s (1 face) to 3.9 min (13 faces) on 16 vCPUs, summing to 5.7 min.", "r²SCAN relaxation in a fixed cell, 4 runs (cell with vacuum): from 40 s (24 atoms, 49 k-points, 5 steps) to 3.5 min (48 atoms, 21 k-points, 6 steps) on 16 vCPUs (AMD EPYC), summing to 10 min.", "r²SCAN single point, 6 runs: from 53 s (24 atoms, 100 k-points, cell with vacuum) to 2.7 min (48 atoms, 40 k-points, cell with vacuum) on 16 vCPUs (AMD EPYC), summing to 11 min.", "r²SCAN single point, 2 runs (8 atoms): 1.7 min (1,200 k-points) and 3.0 min (1,040 k-points) on 4 vCPUs (AMD EPYC).", "r²SCAN single point with band energies, 2 runs (cell with vacuum): 70 s (24 atoms, 100 k-points, bands at 28 k-points) and 3.4 min (48 atoms, 50 k-points, bands at 18 k-points) on 16 vCPUs (AMD EPYC).", "Together these used 8.6 vCPU-hours.", "These runs were for 4 cuts of its faces together."]}}